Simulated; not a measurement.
{"formula": "Na2CaCoO4", "space_group": "I-4", "property": "band gap", "method": {"name": "HSE06, without phonons or spin–orbit coupling", "program": "dft", "known_error": "In our tests on 44 magnetic insulators of 3d metals, HSE06 missed the measured gap, mostly an edge of absorption, by 0.7 eV on average, and was usually too wide."}, "notes": ["Whether the gap is direct is judged in the zone of the magnetic cell, which is 4 times as large as the crystal's primitive cell and folds its bands.", "Excitations within a partly filled d shell can absorb light far below this gap.", "The remaining notes are on the crystal's structure and ground state.", "r²SCAN+U can choose the wrong magnetic order, or give one to a crystal that really has none."], "values": {"band_gap_eV": 2.87, "gap_type": "direct", "least_direct_gap_eV": 2.87, "sizes_of_the_largest_moments_within_atomic_spheres_μB": {"Co": 2.21, "O": 0.12}}, "structure": {"cell": {"a": 5.578, "c": 6.525}, "sites": [["Na", "2a", 0, 0, 0], ["Na", "2c", 0, 0.5, 0.25], ["Ca", "2b", 0, 0, 0.5], ["Co", "2d", 0, 0.5, 0.75], ["O", "8g", 0.2172, 0.2803, 0.684]], "relaxed_in": "r²SCAN+U (U = 2.3 eV on Co)", "starting_structure": "a calculated one from the Alexandria database"}, "ground_state": {"method": "r²SCAN+U", "program": "dft", "energy_above_hull_meV_per_atom": 95, "band_gap_eV": 1.59, "magnetic_order": "antiferromagnetic"}, "run_times": {"this_property": ["HSE06 single point with band energies (32 atoms, 16 k-points, bands at 2 k-points, spin-polarised): 2.5 min on 16 vCPUs (Intel Xeon)."]}}